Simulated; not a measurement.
{"material": "amorphous Fe₇₉B₁₃P₈", "nominal_atomic_percent": {"B": 13.0, "Fe": 79.0, "P": 8.0}, "how_its_cells_were_made": "The learned potential PET-OMat-S 1.0 cooled 4 melts of about 100 atoms (starting temperature 2200 to 2700 K) at 60 to 73 K/ps, with its pressure corrected to DFT's, to 45% of their starting temperature, and then to 300 K in a few ps. VASP, in r²SCAN at one k-point, with collinear spin from a ferromagnetic start, then relaxed each glass's atoms and volume at 0 K. So fast a quench leaves more disorder than a real glass has, and the composition may really crystallise or unmix.", "cell": "Number 2 of 4. One cell's values scatter about the glass's.", "atoms_in_the_cell": {"B": 14, "Fe": 81, "P": 8}, "structure": {"method": "A learned potential's quench, relaxed in r²SCAN by VASP.", "cubic_cell_side_angstrom": 10.44, "positions_angstrom": {"B": [[5.29, 1.03, 5.85], [0.37, 10.24, 1.46], [5.46, 6.41, 7.97], [1.09, 6.5, 2.78], [0.92, 4.39, 5.53], [0.09, 1.46, 6.91], [1.45, 1.56, 3.97], [3.72, 3.26, 2.95], [7.86, 7.51, 9.21], [2.21, 0.35, 5.04], [4.01, 1.29, 8.27], [2.23, 5.72, 0.14], [3.74, 8.86, 7.12], [7.76, 0.67, 7.95]], "Fe": [[6.0, 7.27, 1.93], [0.38, 7.89, 4.08], [4.16, 6.08, 0.74], [7.09, 0.24, 6.14], [8.17, 3.03, 3.34], [2.2, 2.15, 2.16], [1.37, 10.27, 7.17], [8.62, 9.4, 9.04], [1.26, 5.61, 8.77], [8.15, 3.4, 8.44], [8.59, 2.06, 6.48], [10.29, 5.21, 3.88], [10.06, 7.28, 9.55], [6.07, 2.01, 7.81], [8.89, 0.16, 0.74], [6.57, 4.66, 1.56], [7.3, 1.21, 9.79], [4.34, 3.42, 0.98], [8.33, 7.07, 2.92], [9.97, 1.3, 2.68], [2.05, 7.64, 7.7], [6.49, 9.12, 9.95], [6.36, 2.84, 5.47], [3.7, 5.57, 8.91], [8.64, 2.84, 0.65], [4.35, 1.08, 2.03], [6.9, 5.1, 3.99], [10.32, 3.7, 9.7], [2.17, 3.65, 4.17], [4.51, 4.67, 5.16], [0.29, 5.76, 0.96], [0.11, 0.09, 5.01], [9.66, 1.4, 8.85], [9.34, 10.09, 7.0], [8.43, 8.09, 0.74], [5.06, 1.02, 10.14], [3.02, 9.97, 9.01], [6.22, 0.8, 3.84], [2.28, 4.92, 2.15], [9.19, 9.41, 2.95], [0.61, 1.57, 0.36], [2.09, 3.74, 0.0], [5.28, 9.19, 5.53], [7.38, 5.75, 8.1], [2.55, 4.64, 6.87], [4.33, 7.91, 8.87], [8.52, 4.44, 5.99], [2.83, 7.62, 2.48], [0.14, 3.52, 7.26], [4.09, 6.85, 6.51], [2.41, 10.02, 0.97], [8.88, 7.51, 7.22], [3.97, 2.66, 6.61], [6.51, 6.48, 5.91], [1.75, 2.18, 5.96], [4.42, 8.76, 0.7], [2.72, 8.71, 5.13], [4.0, 3.18, 8.96], [0.52, 9.66, 9.68], [4.81, 7.15, 4.19], [4.35, 9.38, 3.15], [6.23, 3.76, 9.81], [2.22, 7.71, 10.23], [0.34, 6.15, 6.38], [10.19, 2.75, 4.74], [1.75, 1.96, 8.43], [6.57, 8.16, 7.61], [4.49, 5.24, 2.88], [5.37, 10.16, 7.99], [8.19, 8.76, 5.24], [6.6, 2.04, 1.49], [5.53, 4.45, 7.35], [2.3, 6.12, 4.61], [0.43, 8.21, 1.53], [3.85, 1.62, 4.38], [1.6, 10.01, 3.16], [3.53, 0.33, 6.55], [6.14, 6.63, 9.98], [6.54, 10.05, 1.65], [8.31, 5.54, 10.35], [0.22, 3.49, 2.08]], "P": [[8.79, 4.91, 2.1], [6.63, 8.75, 3.58], [2.94, 1.62, 0.05], [9.55, 5.32, 8.14], [8.45, 0.99, 4.45], [8.76, 6.51, 5.07], [0.37, 8.46, 6.29], [5.67, 3.15, 3.28]]}}, "density": {"method": "The volume that VASP's r²SCAN gave after the learned potential's quench.", "known_error": "Against 31 measured amorphous metals it was 3% high on average, and its root-mean-square error in a change was 9%.", "g_per_cm3": 7.18}}